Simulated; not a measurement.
{"material": "amorphous Ti₀.₆Al₀.₄O₁.₁N₀.₄₇ on Si", "family": "amorphous insulators on silicon, germanium and other cubic channels", "design": {"channel": "Si", "host": "Ti", "guest": "Al", "share": 0.4, "nitrogen": 0.3}, "what": "band alignment of amorphous Ti₀.₆Al₀.₄O₁.₁N₀.₄₇ and Si(001), as the mean of 10 stacks", "method": "A stack is periodic, with two abrupt interfaces on Si(001), and has no native oxide, interlayer, hydrogen or fixed charge. The insulator has just enough extra anions to take the electrons of the faces' cut bonds. The insulator was melted and quenched between the faces by the learned potential PET-MAD, with every mass set to 25 u, under restraints that keep the channel whole, its back bonds free of anions, the anions apart and the film unpolarised. Then r²SCAN relaxed it for up to about eight steps at one k-point, with the channel's inner planes held, and lined up the two sides by the potentials at their atoms. The insulator's edges are medians over 6 cells of the glass alone, which PET-MAD quenched and r²SCAN relaxed. They are from PBE0 with 1/ε∞ of exact exchange, in one snapshot of PET-MAD's zero-point and 300 K vibrations. The channel's edges are HSE06's at r²SCAN's lattice, with the valence edge raised as spin–orbit coupling raises r²SCAN's. The code is our DFT code, but for the channel's lattice and spin–orbit shift and the glass's ε∞, which are VASP's. The optical permittivity is from r²SCAN in VASP.", "check_against_measurements": {"summary": "This method failed its check, against internal photoemission from one group on 12 channels and photoemission from seven groups on silicon. Between channels, a change in the insulator's conduction edge over the channel's valence edge was 0.68 eV off (root mean square), where 0.5 was allowed and predicting no change gives 0.70. A change of insulator was 0.69 eV off for electrons, against 0.64, and 0.87 for holes, against 0.92. Without silica, both were about twice as far off as predicting no change. Against internal photoemission, the conduction edges of insulators other than silica lay 0.5 eV too low on silicon, on average, and 0.5 eV too high on germanium. Barriers for holes were 0.7 eV too high on average, and Al₂O₃'s and HfO₂'s on silicon 0.9 to 2.3 eV too high. Nine of the alloy channels weren't compared, SiGe among them. The channel's gap, which the barrier for electrons subtracts, is unchecked, as are the density, the permittivity and the bonds.", "properties": {}}, "caveats": ["The potential feels no long-range field, and it sets where the ions near the interface end up, and so the interface's dipole. Melting eight pairs again in r²SCAN moved their mean barriers by up to 0.7 eV, and the standard errors leave that out.", "A stack has a gap if r²SCAN gives it over 0.3 eV at its one k-point. The others are averaged in, and the mean is unsound if they are the majority.", "By our own rule, a cell is partly crystallised if its cations' strongest Bragg peak is over half a perfect crystal's. Glassy ones have 0.15 to 0.4 of it, and some lie between.", "The hybrid's gaps of these glasses can miss those of real films by about 2 eV either way. Silica's is 9.9 eV against a measured 8.9 (Afanas'ev and Stesmans, 2000)."], "against_photoemission": "This very pair wasn't compared. In the check's TiO₂ on Si, the barrier for holes is 1.13 eV above one group's measured value. Nitrogen moves the valence edge, and this design may miss by another amount.", "percent_of_stacks_with_a_gap": 10.0, "channel_gap_ev": 1.117, "values": {"electron_barrier_ev": null, "hole_barrier_ev": null, "insulator_gap_ev": 3.611, "density_g_cm3": 3.464, "optical_permittivity": 5.112}, "standard_errors_of_sampling": {"electron_barrier_ev": 0.071, "hole_barrier_ev": 0.065, "insulator_gap_ev": 0.078, "density_g_cm3": 0.053, "optical_permittivity": 0.063}, "standard_deviation_between_stacks_ev": 0.171, "with_the_glass_edges_from": {"r2scan": {"electron_barrier_ev": null, "hole_barrier_ev": null}, "hse06": {"electron_barrier_ev": null, "hole_barrier_ev": null}, "dielectric_dependent_pbe0_at_rest": {"electron_barrier_ev": null, "hole_barrier_ev": null}}, "partly_crystallised_but_counted_with_the_rest": {"stacks": "0 of 10", "cells_of_the_glass": "0 of 6"}, "definitions": "The barrier for holes is the channel's valence edge less the insulator's, and that for electrons is the insulator's conduction edge less the channel's. By our own rule, the glass's valence edge passes over one filled level for every 20 anions, which in oxides usually puts it 0.2 to 0.7 eV under the highest, and with nitrogen can put it further. Its conduction edge passes over up to as many empty levels that are spread over fewer than ten atoms.", "notes_on_the_results": {"why_null": "Most of this design's stacks have no gap, so charge can cross their interfaces and pin the line-up. The mean barriers are left null, as are those of each stack with no gap."}, "run_times": ["r²SCAN and HSE06 on the channel's crystal in our DFT code (8 atoms): 26 s on 16 vCPUs (Intel Xeon).", "melt, quench and vibrations of the glass with PET-MAD, 6 runs (115 atoms): 2,040 to 2,178 s each on 4 vCPUs (AMD EPYC).", "r²SCAN relaxation of the glass in our DFT code, 6 runs (115 atoms): 214 to 501 s each on 16 vCPUs (AMD EPYC, Intel Xeon).", "levels of the glass in our DFT code, once with HSE06 and twice with dielectric-dependent PBE0, 6 runs (115 atoms): 278 to 1,029 s each on 16 vCPUs (AMD EPYC, Intel Xeon).", "melt and quench of the insulator on the channel with PET-MAD, 10 runs (230 atoms): 605 to 1,536 s each on 16 vCPUs (AMD EPYC, Intel Xeon).", "r²SCAN relaxation of the stack in our DFT code, 10 runs (230 atoms): 121 to 441 s each on 16 vCPUs (AMD EPYC, Intel Xeon)."]}